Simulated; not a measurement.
{"formula": "MgPd6As2", "space_group": "C2/m", "property": "relaxed structure and formation energy", "method": {"name": "r²SCAN", "program": "dft", "known_error": "On compounds other than oxides and halides in our tests, it missed measured formation enthalpies by 0.06 eV per atom and volumes by 1.6% on average. Its competing phases and elements may have used any of our builds. Put on one zero, their energies agreed within 0.13 meV per atom in nine of ten, but about one magnetic run in fifty ended in another state."}, "notes": ["A learned potential took the relaxation's first steps, and DFT finished it. No distortion of lower symmetry was looked for, except any that an order of spins or orbitals brings, so the crystal may be unstable against one.", "The hull is built from a list of measured and predicted phases of these elements, in the same method. Most of those were relaxed by a learned potential and then loosely by DFT, which in a few left the potential's cell as it was.", "In our tests the cohesive energies of 22 transition metals missed by 0.4 eV per atom on average, and a compound carries its elements' errors in proportion.", "The states at the Fermi level are averaged over about 0.1 eV.", "A label such as Pd1 counts that element's sites, in the structure's order.", "The formation energy is relative to hcp Mg, fcc Pd (ferromagnetic in r²SCAN, unlike the real metal; the moments lower that metal by about 10 meV per Pd atom) and black As (not its usual form).", "Our list of phases has no other structure of this formula, so none was compared."], "structure": {"cell": {"a": 13.278, "b": 4.352, "c": 5.146, "beta": 111.58}, "sites": [["Mg", "2a", 0, 0, 0], ["Pd", "4i", 0.1188, 0, 0.5547], ["Pd", "4i", 0.224, 0, 0.1602], ["Pd", "4i", 0.4444, 0, 0.2016], ["As", "4i", 0.3537, 0, 0.6783]], "relaxed_in": "r²SCAN", "before_relaxation": {"source": "a calculated one from the Alexandria database", "space_group": "C2/m", "cell": {"a": 13.054, "b": 4.447, "c": 5.246, "beta": 111.94}, "sites": [["Mg", "2a", 0, 0, 0], ["Pd", "4i", 0.1206, 0, 0.5544], ["Pd", "4i", 0.227, 0, 0.1546], ["Pd", "4i", 0.4523, 0, 0.2123], ["As", "4i", 0.3423, 0, 0.6923]]}}, "values": {"formation_energy_eV_per_atom": -0.379, "energy_above_hull_meV_per_atom": 110, "cohesive_energy_eV_per_atom": 3.94, "band_gap_eV": 0.0, "states_at_fermi_level_per_eV_per_atom": 0.43, "unenhanced_sommerfeld_coefficient_mJ_per_K2_per_mol_of_atoms": 1.02, "density_g_per_cm3": 9.76, "volume_Å3_per_atom": 15.36, "magnetic_order": "none", "dimensions_of_bonding": 3, "is_polar": false, "nearest_neighbours_Å": {"Pd–As": 2.51, "Mg–Pd": 2.63}, "neighbours": {"Mg": "10 Pd (8 at 2.63 to 2.78 and 2 at 3.22 Å) and 4 As at 2.98 Å", "Pd1": "3 As (2 at 2.57 and 1 at 2.94 Å), 2 Mg at 2.71 and 3.22 Å and 9 Pd at 2.79 to 3.21 Å", "Pd2": "3 As (1 at 2.59 and 2 at 2.67 Å), 1 Mg at 2.78 Å and 9 Pd at 2.85 to 3.18 Å", "Pd3": "3 As (1 at 2.51, 1 at 2.52 and 1 at 3.11 Å), 2 Mg at 2.63 Å and 9 Pd at 2.79 to 3.21 Å", "As": "9 Pd at 2.51 to 3.11 Å and 2 Mg at 2.98 Å"}, "lowest_mixture_of_other_formulas": [{"formula": "MgPd5As", "space_group": "P4/mmm", "share_of_atoms": 0.778, "formation_energy_eV_per_atom": -0.526, "structure_is_by_analogy": true}, {"formula": "PdAs2", "space_group": "Pa-3", "share_of_atoms": 0.121, "formation_energy_eV_per_atom": -0.345, "structure_is_from": "the Materials Project"}, {"formula": "Pd7As3", "space_group": "R-3", "share_of_atoms": 0.101, "formation_energy_eV_per_atom": -0.376, "structure_is_by_analogy": true}], "energy_above_that_mixture_meV_per_atom": 110}, "notes_on_the_results": {"notes": ["Through its 4 As, Mg shares edges with 2 Mg and 8 Pd, and corners with 20 Pd. Through their 3 As, Pd1 and Pd2 each share a face with 1 Pd, edges with 1 Mg and 4 Pd, and corners with 4 Mg and 13 Pd (Pd–As–Pd 58 to 178°). Through its 3 As, Pd3 shares edges with 2 Mg and 2 Pd, and corners with 2 Mg and 20 Pd (Pd–As–Pd 58 to 178°).", "No lower state came from starting with parallel spins."]}, "run_times": {"relaxation_and_ground_state": ["The learned potential PET-MAD, first guess at the structure, which DFT may not use (9 atoms): 11 s on 4 vCPUs (AMD EPYC).", "r²SCAN single point, 2 runs (9 atoms): 21 s (243 k-points, light settings) and 29 s (72 k-points, spin-polarised) on 4 vCPUs (Intel Xeon).", "r²SCAN single point, 3 runs (9 atoms): from 4 s (243 k-points, spin-polarised, light settings) to 19 s (720 k-points) on 16 vCPUs, summing to 31 s.", "r²SCAN relaxation, 2 runs (9 atoms): 13 s (720 k-points, 6 steps) and 23 s (315 k-points, 10 steps) on 16 vCPUs.", "r²SCAN single point with band energies (9 atoms, 320 k-points, bands at 468 k-points): 18 s on 16 vCPUs (Intel Xeon).", "Together these used 27 vCPU-minutes."]}}